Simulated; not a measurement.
{"formula": "NaYTe4O10", "space_group": "P4_2/nbc", "property": "electric field gradients and quadrupole couplings", "method": {"name": "r²SCAN", "program": "dft", "known_error": "In our tests on 74 crystals, 83 quadrupole couplings of various elements lay typically 10% from the measured ones, and within 25% four times in five, though small ones can be far off."}, "notes": ["The gradients are for atoms at rest. Vzz is the tensor's principal value of largest size. A coupling is the size of eQVzz/h, for the isotope's tabulated quadrupole moment Q (Stone, IAEA, INDC(NDS)-0833, 2021). A site's number counts its element's sites in the structure's order.", "Spin–orbit coupling is left out, which can move the gradients at and beside Te. In our tests it moved some heavy elements' by next to nothing, and Bi's in Bi₂Se₃ by over half.", "The remaining notes are on the crystal's structure and ground state.", "The gap in r²SCAN is typically 20 to 30% too narrow, by our tests."], "values": {"sites": {"Na": {"Vzz_1e21_V_per_m2": 1.43, "asymmetry": 0.0, "Vzz_axis": "at right angles to c", "isotope": "23Na", "quadrupole_coupling_size_MHz": 3.61, "highest_NQR_line_MHz": 1.8}, "Y": {"Vzz_1e21_V_per_m2": 2.74, "asymmetry": 0.22}, "Te": {"Vzz_1e21_V_per_m2": -51.6, "asymmetry": 0.64}, "O1": {"Vzz_1e21_V_per_m2": 12.7, "asymmetry": 0.49, "isotope": "17O", "quadrupole_coupling_size_MHz": 7.89, "highest_NQR_line_MHz": 2.27}, "O2": {"Vzz_1e21_V_per_m2": 10.9, "asymmetry": 0.21, "isotope": "17O", "quadrupole_coupling_size_MHz": 6.73, "highest_NQR_line_MHz": 2.0}, "O3": {"Vzz_1e21_V_per_m2": 11.4, "asymmetry": 0.04, "isotope": "17O", "quadrupole_coupling_size_MHz": 7.04, "highest_NQR_line_MHz": 2.11}}}, "structure": {"origin_choice": 2, "cell": {"a": 8.987, "c": 13.429}, "sites": [["Na", "4c", 0.25, 0.25, 0.25], ["Y", "4a", 0.25, 0.25, 0], ["Te", "16k", 0.0343, 0.5574, 0.1208], ["O", "8j", 0.5473, 0.5473, 0.25], ["O", "16k", 0.0299, 0.1245, 0.9477], ["O", "16k", 0.0936, 0.1695, 0.3716]], "relaxed_in": "r²SCAN", "starting_structure": "a measured one from the Crystallography Open Database"}, "ground_state": {"method": "r²SCAN", "program": "dft", "energy_above_hull_meV_per_atom": 0, "magnetic_order": "none"}, "notes_on_the_results": {"notes": ["Among the atoms of Na, Vzz lies along 2 different directions."]}, "run_times": {"this_property": ["r²SCAN single point with electric field gradients (64 atoms, 36 k-points): 34 s on 16 vCPUs (Intel Xeon)."]}}